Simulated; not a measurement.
{"formula": "BaSrBiNbO6", "space_group": "P222", "property": "Bader charges", "method": {"name": "r²SCAN, with Bader's analysis of the density", "program": "our DFT code", "known_error": "In our tests on over 100 crystals, our DFT code's and VASP's mean charges of an element differed by 0.01 e in the median, and by about 0.3 e at most, in perchlorates, where our DFT code's match a calculation with all the electrons."}, "notes": ["A Bader charge is not an oxidation state: in a salt it's usually smaller, and in an alloy it also counts how the atoms share the space.", "Our own script averages the atoms' charges, and gives any maximum of the density on a bond between two like atoms of a non-metal or metalloid to those atoms.", "The values leave out spin–orbit coupling.", "The remaining notes are on the crystal's structure and ground state.", "With spin–orbit coupling a gap in r²SCAN is usually too narrow, so it needn't be nearer the real one than the gap without."], "caution": "The crystal's structure or ground state is in some doubt; see the notes after the results.", "values": {"mean_charges_e": {"Ba": 1.6, "Sr": 1.65, "Bi": 1.92, "Nb": 2.84, "O": -1.33}, "mean_basin_volumes_Å3": {"Ba": 23.4, "Sr": 17.2, "Bi": 17.1, "Nb": 8.9, "O": 14.5}}, "structure": {"cell": {"a": 8.496, "b": 8.582, "c": 8.442}, "sites": [["Ba", "1a", 0, 0, 0], ["Ba", "1b", 0.5, 0, 0], ["Ba", "1d", 0, 0, 0.5], ["Ba", "1h", 0.5, 0.5, 0.5], ["Sr", "1c", 0, 0.5, 0], ["Sr", "1e", 0.5, 0.5, 0], ["Sr", "1f", 0.5, 0, 0.5], ["Sr", "1g", 0, 0.5, 0.5], ["Bi", "4u", 0.249, 0.2599, 0.2557], ["Nb", "4u", 0.2497, 0.2561, 0.7507], ["O", "4u", 0.0186, 0.2478, 0.7033], ["O", "4u", 0.2084, 0.2997, 0.9757], ["O", "4u", 0.2312, 0.4909, 0.6994], ["O", "4u", 0.2581, 0.0336, 0.7887], ["O", "4u", 0.2972, 0.216, 0.5177], ["O", "4u", 0.4777, 0.2875, 0.7896]], "relaxed_in": "r²SCAN", "starting_structure": "a calculated one from the Materials Project"}, "ground_state": {"method": "r²SCAN", "program": "our DFT code", "energy_above_hull_meV_per_atom": 51, "magnetic_order": "none"}, "notes_on_the_results": {"notes": ["The remaining notes are on the crystal's structure and ground state.", "The ground state's band edges weren't searched for again with spin–orbit coupling, so its gap with that may be too wide.", "Without spin–orbit coupling, a wide gap in r²SCAN of an oxide of Bi is typically within about 10% of the measured edge of absorption."]}, "run_times": {"this_property": ["Our DFT code, r²SCAN single point with Bader charges (40 atoms, 72 k-points): 34 s on 16 vCPUs (AMD EPYC)."]}}